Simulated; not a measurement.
{"formula": "ScHf2NbCo8", "space_group": "R3m", "property": "Bader charges", "method": {"name": "r²SCAN, with Bader's analysis of the density", "program": "our DFT code", "known_error": "In our tests on over 100 crystals, our DFT code's and VASP's mean charges of an element differed by 0.01 e in the median, and by about 0.3 e at most, in perchlorates, where our DFT code's match a calculation with all the electrons."}, "notes": ["Sites are numbered by element in the order of the structure's list, and are given only where an element's atoms differ by 0.05 e or more.", "A Bader charge is not an oxidation state: in a salt it's usually smaller, and in an alloy it also counts how the atoms share the space.", "Our own script averages the atoms' charges, and gives any maximum of the density on a bond between two like atoms of a non-metal or metalloid to those atoms.", "Electrons between the atoms, as in an electride, count as an atom's unless the density has a maximum there.", "The values leave out spin–orbit coupling.", "The remaining notes are on the crystal's structure and ground state.", "r²SCAN puts the magnetic metals Cr, Fe and Co too low in energy beside many of their compounds, so one that has been made can seem unstable, most of all where that element is among its competing phases.", "r²SCAN can give a metal moments that are too large, or that the real one lacks, and can choose the wrong order."], "structure": {"cell": {"a": 4.849, "c": 23.739}, "sites": [["Sc", "3a", 0, 0, 0], ["Hf", "3a", 0, 0, 0.375], ["Hf", "3a", 0, 0, 0.5018], ["Nb", "3a", 0, 0, 0.876], ["Co", "3a", 0, 0, 0.1885], ["Co", "3a", 0, 0, 0.6885], ["Co", "9b", 0.1663, 0.8337, 0.7726], ["Co", "9b", 0.1674, 0.8326, 0.2709]], "relaxed_in": "r²SCAN", "starting_structure": "a calculated one, made by putting other elements into a structure from the Materials Project or the Crystallography Open Database and relaxing it with the learned potential PET-OMat"}, "values": {"mean_charges_e": {"Sc": 1.49, "Hf": 1.44, "Nb": 0.89, "Co": -0.66}, "charges_of_unlike_sites_e": {"Hf1": 1.41, "Hf2": 1.47, "Co1": -0.59, "Co2": -0.73, "Co3": -0.66, "Co4": -0.64}, "mean_basin_volumes_Å3": {"Sc": 10.1, "Hf": 13.6, "Nb": 14.9, "Co": 13.6}}, "ground_state": {"method": "r²SCAN", "program": "our DFT code", "energy_above_hull_meV_per_atom": 43, "magnetic_order": "ferromagnetic"}, "run_times": {"this_property": ["Our DFT code, r²SCAN single point with Bader charges (12 atoms, 500 k-points, spin-polarised): 5.0 min on 16 vCPUs (Intel Xeon)."]}}